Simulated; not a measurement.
{"material": "amorphous Al₀.₅In₀.₅O₁.₀₉N₀.₂₇ on GaN", "family": "amorphous insulators on GaN and silicon carbide", "design": {"channel": "GaN", "host": "In", "guest": "Al", "share": 0.5, "nitrogen": 0.2}, "what": "one cell of amorphous Al₀.₅In₀.₅O₁.₀₉N₀.₂₇", "formula": "Al26In26N14O57", "method": "Quenched from the melt with the learned potential PET-MAD, which also gave the vibrations, and relaxed with its cell in r²SCAN (our DFT code). The gap with vibrations is from one snapshot, so its difference from the gap at rest is noisy. A gap is at Γ. It passes over one filled level for every 20 anions, and up to as many empty ones that are spread over fewer than ten atoms. The optical permittivity is from r²SCAN in VASP.", "check_against_measurements": {"summary": "Barriers for holes were compared with 18 photoemission values from three groups, mostly of simple oxides on GaN. A change of insulator within one group's values was 0.63 eV off, against 1.03 eV for predicting no change, but among the metal oxides alone it was hardly better than predicting no change. Barriers for electrons failed the same check (1.6 eV off, no better than no change), and oxynitrides, the interface's own dipole and the other properties are unchecked.", "properties": {"barrier for holes": {"bar": "missed, with an error in a change of 0.63 eV, where 0.5 was allowed and predicting no change gives 1.03", "least_change_taken_as_resolved": "0.65 eV"}}, "failed": {"barrier for electrons": "an error in a change of 1.63 eV, against a bar of 0.50 and 1.60 for predicting no change"}}, "known_limit": "Against 12 measured cases on GaN and SiC, ten of this method's conduction edges were within about 0.8 eV, as often high as low. MgO's was about 3 eV too low, and that of an oxide of Al and Ti 1.5 eV too high. So a change in the barrier for electrons between insulators was no better than predicting none.", "caveats": ["By our own rule, a cell is partly crystallised if its cations' strongest Bragg peak is over half a perfect crystal's. Glassy ones have 0.15 to 0.4 of it, and some lie between.", "The hybrid's gaps of these glasses can miss those of real films by about 2 eV either way. Silica's is 9.9 eV against a measured 8.9 (Afanas'ev and Stesmans, 2000), and MgO's barriers on GaN are 2.3 eV for holes and 0.1 for electrons, against a measured 1.2 and 2.8 (Supardan and colleagues, 2019)."], "quench_ps": 13.8, "partly_crystallised": false, "density_g_cm3": 4.854, "optical_permittivity_zz": 3.923, "gap_ev": {"r2scan": 1.714, "hse06": 2.542, "dielectric_dependent_pbe0": 3.304, "dielectric_dependent_pbe0_with_vibrations": 2.947}, "cations": {"Al": {"anions_around": 4.231, "median_bond_angstrom": 1.804}, "In": {"anions_around": 4.654, "median_bond_angstrom": 2.148}}, "largest_force_left_ev_angstrom": 0.018, "structure_from_learned_potential": {"lattice_angstrom": [[11.777, 0.0, 0.0], [0.0, 11.777, 0.0], [0.0, 0.0, 11.777]], "sites_fractional": [["In", 0.3751, 0.3124, 0.1422], ["O", 0.6453, 0.0504, 0.056], ["N", 0.3934, 0.996, 0.568], ["O", 0.0998, 0.3575, 0.8628], ["O", 0.903, 0.0236, 0.6065], ["O", 0.2052, 0.919, 0.3344], ["O", 0.0271, 0.6998, 0.4566], ["In", 0.0269, 0.6608, 0.9777], ["N", 0.4182, 0.3599, 0.3073], ["In", 0.2243, 0.0238, 0.4996], ["O", 0.1571, 0.653, 0.6879], ["N", 0.5671, 0.8701, 0.7295], ["N", 0.5505, 0.3237, 0.0651], ["N", 0.48, 0.0979, 0.8306], ["Al", 0.2523, 0.7229, 0.7882], ["O", 0.0732, 0.585, 0.2517], ["In", 0.4876, 0.0351, 0.426], ["Al", 0.9914, 0.3264, 0.7415], ["In", 0.4833, 0.8204, 0.8929], ["In", 0.1193, 0.2733, 0.3387], ["O", 0.0483, 0.1673, 0.2047], ["In", 0.5775, 0.4181, 0.3379], ["In", 0.3069, 0.4968, 0.3785], ["Al", 0.5086, 0.4525, 0.9854], ["In", 0.457, 0.7508, 0.3414], ["In", 0.6063, 0.9226, 0.1657], ["Al", 0.9923, 0.3197, 0.9618], ["O", 0.3596, 0.3267, 0.7483], ["O", 0.7195, 0.1883, 0.8794], ["Al", 0.0522, 0.0682, 0.0926], ["Al", 0.1225, 0.5191, 0.7461], ["Al", 0.3621, 0.2635, 0.4178], ["O", 0.3453, 0.3971, 0.9839], ["O", 0.8557, 0.5516, 0.39], ["In", 0.7558, 0.4633, 0.5812], ["In", 0.1829, 0.7527, 0.2586], ["Al", 0.0954, 0.4718, 0.1518], ["O", 0.1509, 0.5523, 0.0384], ["O", 0.0129, 0.1609, 0.9718], ["O", 0.7133, 0.4199, 0.7487], ["In", 0.5591, 0.181, 0.9702], ["O", 0.6302, 0.593, 0.6094], ["Al", 0.2575, 0.3447, 0.8661], ["N", 0.6718, 0.5122, 0.9836], ["In", 0.8109, 0.0802, 0.9974], ["O", 0.3933, 0.5378, 0.6103], ["Al", 0.66, 0.5312, 0.8298], ["N", 0.2871, 0.6784, 0.3869], ["O", 0.7881, 0.9665, 0.8527], ["N", 0.2378, 0.3523, 0.4598], ["In", 0.3147, 0.6068, 0.0194], ["Al", 0.758, 0.7803, 0.3285], ["O", 0.9302, 0.9782, 0.0983], ["Al", 0.9635, 0.6344, 0.3351], ["Al", 0.3912, 0.4741, 0.7413], ["O", 0.8941, 0.7532, 0.2641], ["O", 0.2283, 0.1907, 0.8815], ["O", 0.375, 0.1342, 0.1056], ["O", 0.6341, 0.7204, 0.2639], ["In", 0.3346, 0.0697, 0.9417], ["O", 0.9259, 0.773, 0.6904], ["O", 0.7431, 0.9241, 0.2878], ["Al", 0.2079, 0.8489, 0.0214], ["Al", 0.8181, 0.4143, 0.3484], ["O", 0.4674, 0.5588, 0.09], ["O", 0.8303, 0.1609, 0.4614], ["O", 0.478, 0.2156, 0.501], ["O", 0.7454, 0.6612, 0.7987], ["Al", 0.9341, 0.8288, 0.133], ["Al", 0.767, 0.2798, 0.7653], ["In", 0.3064, 0.0133, 0.2228], ["O", 0.8184, 0.2194, 0.113], ["O", 0.9389, 0.3341, 0.3183], ["O", 0.8892, 0.3258, 0.854], ["O", 0.0606, 0.2034, 0.4964], ["In", 0.6729, 0.7664, 0.6252], ["O", 0.6816, 0.1924, 0.6652], ["O", 0.0903, 0.4027, 0.6532], ["Al", 0.9387, 0.2715, 0.1835], ["O", 0.878, 0.5826, 0.6164], ["In", 0.8026, 0.9839, 0.4554], ["N", 0.6064, 0.8018, 0.0221], ["O", 0.3744, 0.681, 0.8683], ["In", 0.732, 0.3704, 0.0723], ["O", 0.3168, 0.7979, 0.678], ["O", 0.4981, 0.7626, 0.5267], ["O", 0.3334, 0.8996, 0.942], ["In", 0.6455, 0.0407, 0.7638], ["O", 0.5095, 0.4967, 0.8342], ["In", 0.4097, 0.165, 0.6716], ["O", 0.0814, 0.8015, 0.1178], ["N", 0.7047, 0.355, 0.4511], ["Al", 0.9103, 0.7147, 0.5469], ["N", 0.9761, 0.3915, 0.0931], ["O", 0.0975, 0.9829, 0.8386], ["Al", 0.1614, 0.287, 0.5784], ["O", 0.121, 0.8981, 0.5668], ["O", 0.2422, 0.1673, 0.6158], ["N", 0.4647, 0.9274, 0.2791], ["O", 0.874, 0.3009, 0.6425], ["N", 0.8756, 0.7356, 0.0238], ["O", 0.2003, 0.3819, 0.212], ["O", 0.6451, 0.0581, 0.4875], ["O", 0.7213, 0.4439, 0.2344], ["Al", 0.4992, 0.6077, 0.542], ["Al", 0.4387, 0.8641, 0.6294], ["In", 0.0111, 0.9283, 0.7028], ["Al", 0.691, 0.2034, 0.5128], ["O", 0.2559, 0.4986, 0.8107], ["Al", 0.9343, 0.1703, 0.5734], ["O", 0.1612, 0.7576, 0.9051], ["N", 0.7878, 0.796, 0.4864], ["In", 0.6347, 0.6399, 0.102], ["O", 0.2927, 0.1387, 0.3593], ["O", 0.0321, 0.1829, 0.7191], ["In", 0.7569, 0.8069, 0.92], ["In", 0.1955, 0.7394, 0.5365], ["Al", 0.0965, 0.1289, 0.8423], ["O", 0.9958, 0.5655, 0.8229], ["O", 0.1836, 0.9966, 0.0756], ["Al", 0.8892, 0.6395, 0.7527], ["O", 0.295, 0.7603, 0.1175], ["O", 0.4979, 0.5715, 0.3968]]}, "structure_after_r2scan": {"lattice_angstrom": [[11.947, -0.042, 0.012], [-0.042, 11.702, -0.128], [0.012, -0.128, 11.734]], "sites_fractional": [["In", 0.3782, 0.3092, 0.1419], ["O", 0.6483, 0.0514, 0.0631], ["N", 0.3988, 0.9971, 0.5696], ["O", 0.0994, 0.3558, 0.8643], ["O", 0.9038, 0.0193, 0.6034], ["O", 0.2063, 0.9195, 0.3326], ["O", 0.0239, 0.7009, 0.4586], ["In", 0.0295, 0.6606, 0.9759], ["N", 0.4176, 0.3565, 0.3081], ["In", 0.2316, 0.0186, 0.5006], ["O", 0.1615, 0.6508, 0.6854], ["N", 0.5679, 0.8691, 0.7296], ["N", 0.5482, 0.3232, 0.0666], ["N", 0.4799, 0.0979, 0.8302], ["Al", 0.2556, 0.7242, 0.785], ["O", 0.0729, 0.5927, 0.25], ["In", 0.4846, 0.0431, 0.4246], ["Al", 0.9916, 0.3257, 0.7433], ["In", 0.4843, 0.8223, 0.8926], ["In", 0.1101, 0.2836, 0.3428], ["O", 0.0471, 0.1745, 0.2063], ["In", 0.576, 0.4139, 0.3404], ["In", 0.3022, 0.4931, 0.3679], ["Al", 0.5052, 0.4499, 0.9859], ["In", 0.4557, 0.7489, 0.3428], ["In", 0.6071, 0.9209, 0.1691], ["Al", 0.9931, 0.3208, 0.9637], ["O", 0.3553, 0.3278, 0.7494], ["O", 0.7176, 0.1897, 0.8833], ["Al", 0.053, 0.071, 0.0941], ["Al", 0.1241, 0.5197, 0.7455], ["Al", 0.3613, 0.2636, 0.4202], ["O", 0.3442, 0.3932, 0.9855], ["O", 0.8526, 0.5621, 0.385], ["In", 0.7485, 0.4614, 0.5871], ["In", 0.1836, 0.7524, 0.2566], ["Al", 0.0983, 0.4775, 0.1513], ["O", 0.1529, 0.5547, 0.0371], ["O", 0.014, 0.1615, 0.9733], ["O", 0.7107, 0.4151, 0.7527], ["In", 0.5576, 0.1742, 0.9763], ["O", 0.6254, 0.5912, 0.61], ["Al", 0.2551, 0.3445, 0.8675], ["N", 0.6677, 0.5103, 0.9861], ["In", 0.8109, 0.0804, 0.9996], ["O", 0.3923, 0.5383, 0.6141], ["Al", 0.6577, 0.5292, 0.8329], ["N", 0.2858, 0.676, 0.3837], ["O", 0.7846, 0.9661, 0.8547], ["N", 0.2359, 0.3506, 0.4586], ["In", 0.314, 0.6092, 0.0128], ["Al", 0.7586, 0.776, 0.3263], ["O", 0.9316, 0.9815, 0.0997], ["Al", 0.9632, 0.6406, 0.3321], ["Al", 0.3891, 0.4758, 0.7446], ["O", 0.8954, 0.7567, 0.2614], ["O", 0.2262, 0.1904, 0.882], ["O", 0.3782, 0.1301, 0.1023], ["O", 0.6337, 0.7178, 0.2643], ["In", 0.3325, 0.07, 0.9357], ["O", 0.9243, 0.7708, 0.6901], ["O", 0.7451, 0.9203, 0.2858], ["Al", 0.2078, 0.8506, 0.0212], ["Al", 0.8154, 0.4213, 0.3488], ["O", 0.4623, 0.5609, 0.0875], ["O", 0.8375, 0.1592, 0.4611], ["O", 0.4722, 0.2259, 0.5101], ["O", 0.7452, 0.6565, 0.8003], ["Al", 0.9368, 0.8311, 0.1309], ["Al", 0.7694, 0.2768, 0.768], ["In", 0.312, 0.0068, 0.2195], ["O", 0.8195, 0.2243, 0.1133], ["O", 0.9359, 0.3413, 0.3207], ["O", 0.8902, 0.3247, 0.8571], ["O", 0.0601, 0.2043, 0.4972], ["In", 0.671, 0.7653, 0.6226], ["O", 0.689, 0.1858, 0.6638], ["O", 0.0919, 0.3995, 0.6552], ["Al", 0.9379, 0.278, 0.1841], ["O", 0.8731, 0.5792, 0.6157], ["In", 0.8002, 0.983, 0.4525], ["N", 0.6063, 0.8011, 0.0207], ["O", 0.3771, 0.6818, 0.8626], ["In", 0.7262, 0.3687, 0.0721], ["O", 0.3181, 0.8006, 0.6765], ["O", 0.4977, 0.7607, 0.5264], ["O", 0.3354, 0.8999, 0.9453], ["In", 0.6444, 0.0402, 0.7653], ["O", 0.5085, 0.4944, 0.8359], ["In", 0.4087, 0.1663, 0.6725], ["O", 0.0825, 0.8035, 0.1165], ["N", 0.7069, 0.3555, 0.4506], ["Al", 0.9048, 0.7106, 0.5453], ["N", 0.9807, 0.3957, 0.0953], ["O", 0.0987, 0.9817, 0.8367], ["Al", 0.1632, 0.2843, 0.5786], ["O", 0.1255, 0.8969, 0.5675], ["O", 0.2411, 0.1646, 0.6161], ["N", 0.4656, 0.9233, 0.2796], ["O", 0.8752, 0.2986, 0.6456], ["N", 0.8805, 0.7378, 0.0179], ["O", 0.2015, 0.396, 0.2206], ["O", 0.6462, 0.0697, 0.4655], ["O", 0.7179, 0.4413, 0.2363], ["Al", 0.4959, 0.6054, 0.542], ["Al", 0.4403, 0.8647, 0.6294], ["In", 0.0115, 0.9268, 0.6994], ["Al", 0.7025, 0.2046, 0.5107], ["O", 0.2542, 0.5, 0.815], ["Al", 0.9375, 0.1672, 0.5752], ["O", 0.1657, 0.7555, 0.9037], ["N", 0.785, 0.7945, 0.4858], ["In", 0.6269, 0.6399, 0.102], ["O", 0.3143, 0.128, 0.3623], ["O", 0.03, 0.1798, 0.7203], ["In", 0.7568, 0.805, 0.9214], ["In", 0.1943, 0.7363, 0.5337], ["Al", 0.0955, 0.1284, 0.8429], ["O", 0.9965, 0.5647, 0.8185], ["O", 0.1829, 0.9995, 0.0763], ["Al", 0.8879, 0.6383, 0.7533], ["O", 0.2938, 0.7633, 0.1158], ["O", 0.4965, 0.5693, 0.3958]]}, "run_times": ["r²SCAN and HSE06 on the channel's crystal in our DFT code (4 atoms): 11 s on 16 vCPUs (Intel Xeon).", "melt, quench and vibrations of the glass with PET-MAD, 6 runs (123 atoms): 1,478 to 2,687 s each on 4 vCPUs (AMD EPYC, Intel Xeon).", "r²SCAN relaxation of the glass in our DFT code, 6 runs (123 atoms): 149 to 577 s each on 16 vCPUs (Intel Xeon).", "levels of the glass in our DFT code, once with HSE06 and twice with dielectric-dependent PBE0, 6 runs (123 atoms): 332 to 1,679 s each on 16 vCPUs (Intel Xeon).", "melt and quench of the insulator on the channel with PET-MAD, 10 runs (304 atoms): 1,316 to 3,670 s each on 16 vCPUs (AMD EPYC).", "r²SCAN relaxation of the stack in our DFT code, 10 runs (394 atoms): 278 to 1,284 s each on 16 vCPUs (Intel Xeon)."]}